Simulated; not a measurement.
{"material": "amorphous SiO₂/largely crystalline HfO₂ with an oxide layer of 75% Na and 25% Sn", "family": "dipole layers between amorphous silica and largely crystalline hafnia", "design": {"dopant": "Sn", "codopant": "Na", "share": 75}, "added_cations_1e14_per_cm2": {"Na": 5.44, "Sn": 1.81}, "method": "Learned potentials made this structure. NEP89 quenched the two films, and PET-MAD relaxed them, and then, with every mass set to 25 u, melted the middle of the stack at 5000 K, held it at 3200 K for 4.5 ps, cooled it to 1400 K in 9 ps and then to 100 K, and relaxed it. r²SCAN at 500 eV (PAW, Γ point, dipole correction) then relaxed it for up to 12 steps, towards 0.12 eV/Å. Atoms tagged 0 stayed where the potentials put them, and those tagged 2 moved as one body. The undoped stacks' and crystalline oxides' values were calculated beforehand in the DFT code, with the same PAW files. A threshold shift is the vacuum step of a blank, which is the same stack with a layer of HfO₂, less this stack's.", "check_against_measurements": "This method missed its check: for six elements, differences between mean shifts were 0.32 V off, where 0.25 was allowed and predicting no change gives 0.44. That supports a large change's direction, and not its size. The other quantities are unchecked. No measured shift was compared for Na. No measured shift was compared for Sn.", "limits": "There is no silicon channel, gate metal or fixed charge, and the layer was put at the interface by hand. The potentials have no explicit long-range electrostatics. PET-MAD's energies favour large dipoles more than r²SCAN's do, so it probably exaggerates differences between layers. The slab's free faces can set its gap. The melt's height is fixed by an assumed volume for each oxide, which the added thickness mostly repeats.", "note": "This is one small glass. Its step scatters from glass to glass by 0.6 to 1.2 V, depending on the layer, so only the mean of many is a prediction. A state's shares are as the DFT code divides it among the atoms, and another division would give other shares.", "zero_of_the_shifts": "The blank only adds HfO₂ to HfO₂, which should shift nothing, yet its vacuum step lies 0.26 ± 0.05 V from that of the stack with no layer, for an unknown cause. So the zero of these shifts is unsure by about that much, and those from the blank were mostly more negative than the measured ones.", "threshold_shift_of_all_cells_V": {"mean": -1.238, "standard_error": 0.077, "cells": 121, "mean_from_the_stack_with_no_layer": -0.966}, "r2SCAN": {"vacuum_step_hafnia_less_silica_eV": -0.723, "slab_gap_eV": 3.522, "highest_filled_state_shares": {"O": 0.95, "Si": 0.0, "Hf": 0.05, "Sn": 0.0, "Na": 0.0}, "lowest_empty_state_shares": {"O": 0.57, "Si": 0.02, "Hf": 0.11, "Sn": 0.23, "Na": 0.07}, "threshold_shift_V": -1.276, "largest_force_left_eV_per_angstrom": 0.09, "dopants": {"Na": {"effective_coordination_number": 4.24, "oxygen_bond_angstrom": 2.381, "share_of_its_oxygens_on_Si": 0.52, "share_of_its_oxygens_on_Hf": 0.62}, "Sn": {"effective_coordination_number": 5.79, "oxygen_bond_angstrom": 2.095, "share_of_its_oxygens_on_Si": 0.18, "share_of_its_oxygens_on_Hf": 0.73}}, "Si_O_Si_bridges": 44, "oxygens_on_one_Si": 8, "O_O_bonds": 0}, "HSE06_on_that_structure": {"vacuum_step_hafnia_less_silica_eV": -0.807, "slab_gap_eV": 4.533}, "structure_from_the_learned_potentials": {"cell_angstrom": [10.5, 10.5, 28.0], "elements": "O O O O Si O O Si O O O Si O O Si O O Si O O O O O O O O O O Si O Si O Si O O Si O Si O O O O Si O Si O O Si O O Si Si Si O O Si O O O O O Si Si O Si Si O Si Si Si O O O O O O O O O O O Hf Hf O Hf Hf O O O O O O O O O O O O O Hf O Hf O Hf O O O Hf O O O O Hf O O O O O Hf O Hf O Hf Hf Hf Hf Hf Hf Hf Hf O O O Hf Hf O O Hf O O O Hf O Hf Sn O Na O O O Na Na Sn O Na Na O Na O", "tags": "101111010100111100110011010010011000100010010101010101110000000101001001112111112221212111222121222222121211122211112212112111112122122222221112111111111111111", "positions_angstrom": [[0.99, 1.796, 9.75], [8.316, 8.392, 5.219], [4.896, 4.172, 14.311], [1.598, 1.047, 12.249], [1.31, 2.314, 11.242], [8.611, 4.806, 11.943], [6.318, 6.711, 5.04], [4.014, 3.63, 10.338], [1.421, 1.264, 5.294], [6.243, 0.673, 10.23], [6.534, 1.057, 5.719], [5.37, 5.598, 5.732], [3.915, 9.993, 9.95], [4.043, 4.96, 9.368], [8.732, 9.118, 11.282], [10.467, 2.978, 11.859], [9.181, 1.003, 5.36], [1.27, 0.757, 8.591], [7.656, 10.021, 12.075], [7.931, 2.174, 11.61], [0.269, 9.429, 5.495], [5.67, 9.144, 5.527], [0.298, 6.187, 12.117], [3.36, 7.601, 8.644], [2.613, 5.385, 7.335], [3.432, 5.813, 12.793], [7.86, 4.992, 7.896], [8.038, 2.604, 7.077], [4.88, 5.019, 12.9], [3.978, 0.631, 5.495], [2.709, 4.539, 5.951], [9.344, 6.195, 9.823], [2.797, 8.812, 9.627], [3.137, 3.019, 6.248], [5.168, 0.045, 7.792], [8.206, 8.943, 8.119], [1.496, 9.713, 9.155], [0.126, 0.5, 5.878], [1.202, 4.577, 5.358], [2.591, 0.856, 7.664], [2.558, 3.332, 11.086], [9.595, 8.329, 7.54], [6.825, 8.054, 5.801], [7.462, 4.075, 15.798], [2.78, 1.459, 6.163], [4.356, 2.223, 9.527], [8.992, 4.563, 5.557], [9.337, 6.197, 11.445], [10.44, 6.802, 5.566], [6.118, 6.042, 13.227], [10.389, 5.257, 6.039], [0.717, 10.246, 12.815], [3.793, 6.082, 8.176], [10.208, 9.723, 11.631], [9.201, 3.616, 9.679], [6.81, 0.939, 11.756], [3.939, 5.173, 5.063], [8.042, 10.459, 7.554], [7.034, 8.044, 7.43], [0.086, 0.824, 7.49], [4.993, 6.322, 7.132], [9.786, 8.22, 5.925], [7.77, 4.099, 6.547], [8.345, 9.012, 9.722], [9.235, 4.966, 8.766], [4.9, 0.641, 9.32], [6.305, 4.276, 5.888], [5.329, 0.082, 6.169], [8.98, 3.342, 11.27], [7.97, 1.132, 6.442], [10.423, 5.112, 7.674], [2.43, 7.999, 10.952], [4.538, 1.802, 17.243], [2.306, 3.353, 16.019], [5.762, 7.041, 22.906], [7.401, 1.59, 17.151], [4.676, 3.481, 19.347], [7.811, 6.808, 15.564], [7.188, 0.099, 19.144], [4.93, 8.9, 17.301], [8.525, 1.79, 21.143], [1.805, 8.786, 22.532], [4.391, 0.038, 21.433], [5.781, 1.121, 12.93], [9.639, 3.54, 21.433], [5.984, 5.202, 18.939], [5.803, 5.284, 20.95], [1.837, 3.47, 18.918], [9.932, 6.888, 19.109], [10.018, 8.857, 16.611], [8.204, 7.036, 22.958], [2.952, 0.037, 22.956], [3.276, 5.288, 21.144], [7.183, 6.73, 18.53], [0.511, 7.039, 22.904], [2.019, 0.694, 18.235], [5.762, 3.537, 22.908], [0.554, 8.786, 20.947], [2.953, 3.537, 22.96], [1.804, 5.287, 22.532], [8.204, 0.037, 22.956], [7.057, 8.786, 22.533], [4.942, 5.026, 17.213], [1.805, 1.785, 22.532], [2.335, 5.691, 17.762], [0.553, 5.288, 20.946], [9.824, 0.235, 19.276], [1.205, 8.958, 15.448], [4.69, 7.023, 19.213], [3.276, 1.789, 21.144], [8.527, 8.787, 21.143], [8.524, 5.288, 21.142], [0.581, 5.23, 18.754], [7.66, 8.892, 17.462], [4.559, 6.829, 15.514], [2.38, 8.515, 17.08], [8.203, 3.539, 22.96], [5.803, 1.779, 20.95], [1.958, 7.128, 12.647], [0.552, 1.778, 20.948], [3.778, 7.107, 17.307], [9.759, 5.212, 17.1], [7.055, 1.786, 22.534], [6.154, 8.818, 18.859], [3.507, 10.43, 17.284], [3.322, 3.623, 17.568], [0.613, 1.825, 18.879], [8.564, 3.406, 17.317], [4.39, 3.538, 21.436], [5.941, 1.731, 18.783], [2.953, 7.037, 22.958], [5.804, 8.785, 20.95], [1.854, 9.135, 13.208], [9.641, 0.038, 21.431], [7.056, 5.287, 22.534], [3.276, 8.787, 21.143], [0.512, 3.539, 22.902], [4.391, 7.039, 21.433], [5.763, 0.038, 22.906], [0.512, 0.038, 22.904], [9.807, 3.579, 19.208], [8.692, 0.081, 17.684], [7.169, 3.587, 18.742], [9.641, 7.038, 21.431], [6.158, 5.572, 15.304], [9.954, 1.848, 17.126], [9.701, 5.655, 14.677], [0.058, 10.453, 14.264], [1.316, 7.104, 14.638], [8.613, 7.595, 11.914], [7.046, 8.139, 13.736], [3.703, 0.34, 13.291], [8.825, 7.211, 17.339], [4.674, 0.034, 19.253], [2.782, 5.188, 14.938], [1.061, 1.724, 15.367], [5.006, 4.044, 11.57], [6.003, 2.26, 14.994], [2.665, 10.486, 15.469]]}, "structure_after_r2SCAN": {"cell_angstrom": [10.5, 10.5, 28.0], "elements": "O O O O Si O O Si O O O Si O O Si O O Si O O O O O O O O O O Si O Si O Si O O Si O Si O O O O Si O Si O O Si O O Si Si Si O O Si O O O O O Si Si O Si Si O Si Si Si O O O O O O O O O O O Hf Hf O Hf Hf O O O O O O O O O O O O O Hf O Hf O Hf O O O Hf O O O O Hf O O O O O Hf O Hf O Hf Hf Hf Hf Hf Hf Hf Hf O O O Hf Hf O O Hf O O O Hf O Hf Sn O Na O O O Na Na Sn O Na Na O Na O", "tags": "101111010100111100110011010010011000100010010101010101110000000101001001112111112221212111222121222222121211122211112212112111112122122222221112111111111111111", "positions_angstrom": [[0.993, 1.82, 9.722], [8.316, 8.392, 5.219], [4.97, 4.17, 14.131], [1.634, 1.034, 12.172], [1.345, 2.326, 11.209], [8.649, 4.809, 11.941], [6.318, 6.711, 5.04], [4.044, 3.608, 10.274], [1.421, 1.264, 5.294], [6.276, 0.682, 10.193], [6.534, 1.057, 5.719], [5.37, 5.598, 5.732], [3.927, 9.997, 9.94], [4.046, 4.961, 9.345], [8.75, 9.117, 11.254], [10.518, 3.001, 11.846], [9.181, 1.003, 5.36], [1.27, 0.757, 8.591], [7.688, 10.03, 12.05], [7.988, 2.165, 11.59], [0.269, 9.429, 5.495], [5.67, 9.144, 5.527], [0.326, 6.188, 12.05], [3.38, 7.625, 8.58], [2.613, 5.385, 7.335], [3.498, 5.77, 12.588], [7.86, 4.992, 7.896], [8.038, 2.604, 7.077], [4.956, 5.005, 12.724], [3.978, 0.631, 5.495], [2.709, 4.539, 5.951], [9.316, 6.208, 9.803], [2.816, 8.82, 9.575], [3.137, 3.019, 6.248], [5.168, 0.045, 7.792], [8.206, 8.943, 8.119], [1.504, 9.717, 9.137], [0.126, 0.5, 5.878], [1.202, 4.577, 5.358], [2.591, 0.856, 7.664], [2.607, 3.317, 11.051], [9.595, 8.329, 7.54], [6.825, 8.054, 5.801], [7.546, 4.061, 15.528], [2.78, 1.459, 6.163], [4.367, 2.212, 9.455], [8.992, 4.563, 5.557], [9.35, 6.204, 11.421], [10.44, 6.802, 5.566], [6.185, 6.037, 13.005], [10.389, 5.257, 6.039], [0.747, 10.221, 12.692], [3.793, 6.082, 8.176], [10.234, 9.734, 11.5], [9.226, 3.619, 9.672], [6.853, 0.944, 11.715], [3.939, 5.173, 5.063], [8.042, 10.459, 7.554], [7.034, 8.044, 7.43], [0.086, 0.824, 7.49], [4.993, 6.322, 7.132], [9.786, 8.22, 5.925], [7.77, 4.099, 6.547], [8.311, 8.994, 9.714], [9.235, 4.966, 8.766], [4.918, 0.639, 9.309], [6.305, 4.276, 5.888], [5.329, 0.082, 6.169], [9.02, 3.349, 11.265], [7.97, 1.132, 6.442], [10.423, 5.112, 7.674], [2.445, 7.963, 10.857], [4.632, 1.793, 16.954], [2.399, 3.294, 15.735], [5.817, 7.029, 22.605], [7.469, 1.585, 16.875], [4.736, 3.472, 19.048], [7.881, 6.787, 15.333], [7.255, 0.085, 18.848], [5.003, 8.89, 17.006], [8.58, 1.778, 20.843], [1.86, 8.774, 22.232], [4.446, 0.026, 21.132], [5.794, 1.122, 12.857], [9.693, 3.528, 21.132], [6.037, 5.195, 18.656], [5.858, 5.272, 20.649], [1.888, 3.466, 18.621], [9.998, 6.872, 18.83], [10.08, 8.828, 16.404], [8.259, 7.024, 22.658], [3.007, 0.025, 22.656], [3.33, 5.276, 20.844], [7.249, 6.72, 18.278], [0.566, 7.027, 22.604], [2.121, 0.728, 17.991], [5.817, 3.525, 22.607], [0.609, 8.774, 20.647], [3.007, 3.525, 22.66], [1.859, 5.275, 22.232], [8.258, 0.025, 22.656], [7.112, 8.774, 22.233], [5.01, 5.02, 16.919], [1.86, 1.773, 22.232], [2.407, 5.669, 17.458], [0.608, 5.276, 20.645], [9.892, 0.217, 18.978], [1.274, 8.936, 15.281], [4.741, 7.001, 18.912], [3.33, 1.777, 20.843], [8.582, 8.775, 20.843], [8.579, 5.276, 20.842], [0.653, 5.212, 18.466], [7.718, 8.87, 17.178], [4.653, 6.854, 15.242], [2.445, 8.534, 16.899], [8.258, 3.527, 22.659], [5.858, 1.767, 20.65], [2.017, 7.082, 12.543], [0.607, 1.766, 20.648], [3.837, 7.103, 17.024], [9.83, 5.197, 16.824], [7.11, 1.774, 22.234], [6.214, 8.812, 18.569], [3.589, 10.43, 17.038], [3.388, 3.596, 17.292], [0.668, 1.81, 18.591], [8.637, 3.378, 17.044], [4.444, 3.527, 21.136], [6.025, 1.725, 18.494], [3.007, 7.025, 22.657], [5.858, 8.773, 20.649], [1.876, 9.103, 13.059], [9.696, 0.026, 21.13], [7.11, 5.275, 22.234], [3.33, 8.775, 20.842], [0.567, 3.527, 22.601], [4.445, 7.027, 21.133], [5.817, 0.026, 22.605], [0.566, 0.026, 22.604], [9.865, 3.564, 18.906], [8.759, 0.059, 17.396], [7.231, 3.59, 18.45], [9.696, 7.026, 21.13], [6.237, 5.557, 15.083], [10.029, 1.824, 16.834], [9.769, 5.614, 14.487], [0.061, 10.411, 14.122], [1.433, 7.07, 14.525], [8.648, 7.607, 11.908], [6.972, 8.146, 13.624], [3.733, 0.338, 13.193], [8.884, 7.194, 17.096], [4.745, 0.023, 18.958], [2.854, 5.139, 14.727], [1.102, 1.711, 15.1], [5.105, 3.983, 11.44], [6.055, 2.261, 14.849], [2.702, 10.487, 15.245]]}, "run_times": ["melt and quench of 2 cells with the learned potential PET-MAD, 64 runs (159 atoms): 3,221 to 5,228 s each on 4 vCPUs (AMD EPYC, Intel Xeon).", "r²SCAN relaxation, 124 runs (159 atoms): 97 to 925 s each on 16 vCPUs (AMD EPYC, Intel Xeon).", "HSE06 single point, 4 runs (159 atoms): 355 to 766 s each on 16 vCPUs (AMD EPYC, Intel Xeon)."]}